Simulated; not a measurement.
{"formula": "SrCuGaSi2", "space_group": "I-4m2", "property": "optical response and colour of a metal", "method": {"name": "r²SCAN", "program": "dft", "known_error": "In our tests on 21 metals, its reflectance near 633 nm missed the measured one by 4 percentage points in the median, but by 19 to 28 in copper, TiN and AuAl₂, and in an earlier test by 38 in VN."}, "notes": ["The spectrum is that of independent particles, without local fields or spin–orbit coupling. The free electrons' damping isn't calculated, but taken as 0.1 eV. The transitions between bands are smeared by 0.1 eV, and their lifetimes, which would smooth peaks and dips, are left out.", "A reflectance is a flat surface's at normal incidence, and the colour is that of its mirror reflection in daylight. They and ε are means over polarisations. The film is free-standing and has that mean ε, and the sunlight is AM1.5G. The sphere is far smaller than the wavelength, and a value for a range is a mean over photon energy.", "r²SCAN puts the filled d bands of Cu too high, so any transitions from them begin too low, in a true metal by some tenths of an eV.", "The lowest plasmon is taken as the first energy at which ε₁ rises through zero with an ε₂ under 2, or under 5 if that zero is sharp. The strongest peak of energy loss can lie far higher. Over 8 eV ε₁ often grazes zero, so the plasmon can be many eV wide, and another zero could have counted. Its energy hasn't been tested against measurement."], "values": {"unscreened_plasma_energy_of_free_electrons_eV": 3.78, "least_unscreened_plasma_energy_over_polarisations_eV": 3.18, "polarisation_of_plasmon_and_onset": "across c", "lowest_plasmon_eV": 14.24, "interband_onset_eV": null, "reflectance_percent": {"450 nm": 55, "550 nm": 54, "633 nm": 46, "650 nm": 46}, "permittivity_at_633_nm": {"ε1": 9.7, "ε2": 18}, "interband_ε2": {"0.5 eV": 55, "0.75 eV": 25, "1 eV": 13, "1.25 eV": 11, "1.5 eV": 14, "2 eV": 18, "3 eV": 19, "5 eV": 8.6}, "colour_CIELAB": {"L*": 77, "a*": -5, "b*": -3, "C*": 6}, "sunlight_absorbed_by_an_opaque_piece_percent": 46, "daylight_through_a_10_nm_film_percent": 19, "width_of_hyperbolic_range_eV": 0.05, "absorption_of_a_small_sphere_in_water_um2_per_um3": {"400 to 700 nm": 10, "700 to 1350 nm": 6.6}, "mean_interband_ε2_from_800_to_2500_nm": 19}, "structure": {"cell": {"a": 4.289, "c": 10.02}, "sites": [["Sr", "2a", 0, 0, 0], ["Cu", "2c", 0, 0.5, 0.25], ["Ga", "2d", 0, 0.5, 0.75], ["Si", "4e", 0, 0, 0.3807]], "relaxed_in": "r²SCAN", "starting_structure": "a calculated one from the Alexandria database"}, "ground_state": {"method": "r²SCAN", "program": "dft", "energy_above_hull_meV_per_atom": 50, "magnetic_order": "none"}, "notes_on_the_results": {"notes": ["The free electrons' plasma energy is 3.78 eV (4.0 across c and 3.2 along c). The plasmon is given for light polarised across c, where the crystal conducts best. That polarisation's ε₁ first rises through zero at 1.34 eV, but with an ε₂ of 11 that is too damped to count as a plasmon. The lowest zero that is sharp, or has little loss, is the plasmon at 14.24 eV.", "Up to 8 eV, the mean ε₂ of the transitions between bands has a local peak of 27 at 2.4 eV. For light polarised across c, the ε₂ of the transitions between bands is already over 1 at 0.3 eV, the lowest energy that is looked at, so no onset is given. A clear window, in which it stays under 1 just above the plasmon, is looked for only where the plasmon lies under 5 eV.", "At 633 nm, by axis, ε is 11 + 13i across c and 6.1 + 29i along c. Depending on the polarisation, it reflects 41% across c and 57% along c, a contrast of 16 points.", "Between 0.5 and 5 eV, a small sphere of it in water absorbs with its most prominent peak at 1.30 eV, where its cross-section for each volume is 9.0 μm² per μm³ and ε is −1.7 + 11i for the polarisation that absorbs most. By 5 eV that cross-section has risen further, to 61. The sphere's plasmon needs ε₁ near −3.5 and a small ε₂.", "From 0.97 eV to 1.02 eV the crystal is hyperbolic: ε₁ is negative for one polarisation and positive for another, and in both larger in size than ε₂. The loss matters least at 0.98 eV, where ε is −19 + 17i across c and 11 + 10i along c. Its lower end is set by the positive ε₁, and just beyond it ε is 9.9 + 10i along c. Its upper end is set by the negative ε₁, and just beyond it ε is −15 + 15i across c."]}, "run_times": {"this_property": ["r²SCAN single point with independent-particle optics (5 atoms, 600 k-points, 60 bands, k·p interpolation between the k-points): 34 s on 4 vCPUs (AMD EPYC)."]}}